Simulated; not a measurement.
{"formula": "LiV2F10·2H2O", "space_group": "P1", "property": "refractive index and optical absorption", "method": {"name": "r²SCAN+U+rVV10 by independent particles, moved to HSE06's gap, without excitons, local fields, phonons or spin–orbit coupling", "program": "dft", "known_error": "We have no test on magnets, and in our tests on 54 other crystals with direct gaps over 1.2 eV, it missed the refractive index measured below the gap by 3% on average."}, "notes": ["HSE06 can hold up moments and open a false gap in a compound that is really a metal, as many with one d electron or a mixed valence are.", "The onsets share the error of HSE06's gap. In our tests on seven magnetic oxides of Ti or V, HSE06's gap was 0.9 to 2.2 eV wider than the measured one.", "Coordinates of k are in the reciprocal axes of the conventional cell.", "The remaining notes are on the crystal's structure and ground state.", "In our tests on five chlorides and bromides, the gap in r²SCAN with a U was up to 1.5 eV too narrow. We have tested no fluoride, whose gap may be several eV too narrow.", "r²SCAN+U+rVV10 can choose the wrong magnetic order, or give one to a crystal that really has none.", "A U can give moments to a compound with one d electron that really has none, as it does the metal SrVO₃, and VO₂, whose ions really pair."], "caution": "Some of these results are doubtful; see the notes after them.", "values": {"refractive_index_at_long_wavelengths": 1.64, "electronic_permittivity": 2.69, "refractive_index_at_589_nm": 1.69, "refractive_index_at_589_nm_by_polarisation": {"at 30° from a": 1.65, "at 22° from b": 1.69, "at 17° from c": 1.74}, "birefringence_at_long_wavelengths": 0.077, "birefringence_at_589_nm": 0.086, "abbe_number": null, "onset_of_direct_absorption_at_1_per_μm_eV": 2.06, "onset_above_band_gap_eV": 0.1, "onset_of_direct_absorption_at_10_per_μm_eV": 5.5, "direct_absorption_at_589_nm_per_μm": 1.3, "efficiency_of_an_ideal_solar_cell_0.5_μm_thick_by_direct_absorption_percent": 5.1}, "structure": {"cell": {"a": 5.43, "b": 4.984, "c": 7.625, "alpha": 81.4, "beta": 82.36, "gamma": 75.69}, "sites": [["Li", "1a", -0.0848, 0.0501, -0.012], ["V", "1a", 0.4525, 0.941, 0.784], ["V", "1a", 0.9991, 0.4469, 0.2866], ["O", "1a", 0.6306, 0.6729, 0.3377], ["O", "1a", 0.768, 0.6477, 0.7215], ["H", "1a", 0.5432, 0.7314, 0.2289], ["H", "1a", 0.5938, 0.8298, 0.4084], ["H", "1a", 0.752, 0.4537, 0.7527], ["H", "1a", 0.9432, 0.6598, 0.7311], ["F", "1a", -0.0185, 0.6722, 0.077], ["F", "1a", 0.0878, 0.7016, 0.3791], ["F", "1a", 0.1672, 0.1991, 0.8571], ["F", "1a", 0.2989, 0.2607, 0.2207], ["F", "1a", 0.251, 0.7267, 0.7328], ["F", "1a", 0.4664, 0.7806, 0.0138], ["F", "1a", 0.4838, 1.0868, 0.556], ["F", "1a", 0.6718, 0.1587, 0.8358], ["F", "1a", 0.836, 0.2398, 0.1902], ["F", "1a", 0.9606, 0.2525, 0.4904]], "relaxed_in": "r²SCAN+U+rVV10 (U = 1 eV on V)", "starting_structure": "a calculated one from the Materials Project"}, "ground_state": {"method": "r²SCAN+U+rVV10", "program": "dft", "energy_above_hull_meV_per_atom": 33, "magnetic_order": "ferromagnetic", "kind_of_order_is_decided_in_this_method": false}, "notes_on_the_results": {"notes": ["Every transition is moved up by 1.65 eV, which makes the least direct gap 2.02 eV, as in HSE06. The band gap in HSE06 is 1.97 eV, and without phonons nothing is absorbed between the two.", "The transition across r²SCAN+U+rVV10's least direct gap, at the zone-boundary point k = (0.5, 0.5, 0), is forbidden or nearly so: its Kane energy 2|p|²/m is under 0.01 eV. No transition at that point up to 3.0 eV higher has a mean Kane energy of 1 eV.", "Some polarisation reaches 1 per μm at 2.03 eV, but from 2.28 to 4.20 eV none does, and only at 4.63 eV do they all. The first polarisation lies at 25° from c and the last at 47° from b, 69° apart. In between, the strongest absorption falls back to 0.00 per μm, at 2.47 eV.", "Up to 9 eV, the mean ε₂, smoothed by 0.1 eV, has 5 peaks, of which the lowest in energy and the most prominent are 0.58 at 4.7 eV, 4.5 at 6.4 eV, 2.2 at 7.5 eV and 1.9 at 8.7 eV.", "Light of 589 nm lies above the direct gap, so the index there is the real part of a complex one, which we haven't tested and which can change fast with the wavelength. The mean index doesn't rise from 656 nm to 486, where it is 1.68 and 1.67, so it has no Abbe number.", "Sunlight (AM1.5G) offers 15.3 mA/cm² above the band gap of 1.97 eV, of which a film 500 nm thick on a mirror, with no reflection at its front, absorbs 3.4 by direct transitions. With only the radiative loss of a perfect absorber with that gap, a film's efficiency would be 5.1%. That is as uncertain as the absorption near the edge.", "The shift exceeds the gap that it corrects, so the strength of the absorption near the edge is uncertain. Where that absorption is strong, the index is uncertain too, even at long wavelengths. In a magnet one shift for all transitions is crude, and those within an ion's own shell, which colour many such crystals, are missing. Local fields would lower the index and the absorption most for light polarised perpendicular to its layers. In our tests on four layered semiconductors, that index less the one within the layers was 0.2 to 0.6 too high, so a large birefringence may be half the real one, and a small one many times too small or of the wrong sign.", "A weaker band lies below the main absorption, and the onset at 1 per μm may be either's.", "The remaining notes are on the crystal's structure and ground state.", "The crystal's relaxation moved far from the starting structure.", "The magnetic order is undecided, since the lowest states are too close to rank with confidence.", "The gap depends on the order: in r²SCAN+U+rVV10 and on the same k-points, another state, with opposed spins and no net moment, has a gap that is 0.08 eV wider."]}, "run_times": {"this_property": ["HSE06 single point with band energies (19 atoms, 48 k-points, bands at 6 k-points, spin-polarised): 50 s on 16 vCPUs (AMD EPYC).", "r²SCAN+U+rVV10 single point with independent-particle optics (19 atoms, 224 k-points, 112-point k-mesh for the optics, 116 bands, k·p interpolation between the k-points, spin-polarised): 1.8 min on 16 vCPUs (Intel Xeon).", "r²SCAN+U+rVV10 single point with independent-particle optics (19 atoms, 224 k-points, 1 k-point for the optics, 32 empty bands, spin-polarised): 2.1 min on 16 vCPUs (Intel Xeon).", "Together these used 77 vCPU-minutes."]}}